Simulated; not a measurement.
{"formula": "HfPS", "space_group": "Immm", "property": "electric field gradients and quadrupole couplings", "method": {"name": "r²SCAN", "program": "dft", "known_error": "In our tests on 74 crystals, 83 quadrupole couplings of various elements lay typically 10% from the measured ones, and within 25% four times in five, though small ones can be far off."}, "notes": ["The gradients are for atoms at rest. Vzz is the tensor's principal value of largest size. A coupling is the size of eQVzz/h, for the isotope's tabulated quadrupole moment Q (Stone, IAEA, INDC(NDS)-0833, 2021).", "Spin–orbit coupling is left out, which can move the gradients at and beside Hf. In our tests it moved some heavy elements' by next to nothing, and Bi's in Bi₂Se₃ by over half."], "caution": "Some of these results are doubtful; see the notes after them.", "structure": {"cell": {"a": 3.542, "b": 4.881, "c": 12.261}, "sites": [["Hf", "4i", 0, 0, 0.3665], ["P", "4g", 0, 0.2281, 0], ["S", "4j", 0.5, 0, 0.2134]], "relaxed_in": "r²SCAN", "starting_structure": "a calculated one from the Alexandria database"}, "values": {"sites": {"Hf": {"Vzz_1e21_V_per_m2": -5.28, "asymmetry": 0.09, "isotope": "177Hf", "quadrupole_coupling_size_MHz": 431, "highest_NQR_line_MHz": 92.2}, "P": {"Vzz_1e21_V_per_m2": 8.16, "asymmetry": 0.46}, "S": {"Vzz_1e21_V_per_m2": -1.67, "asymmetry": 0.97, "Vzz_axis": "along a", "isotope": "33S", "quadrupole_coupling_size_MHz": 2.8, "highest_NQR_line_MHz": 1.6}}}, "ground_state": {"method": "r²SCAN", "program": "dft", "energy_above_hull_meV_per_atom": 0, "magnetic_order": "none"}, "notes_on_the_results": {"notes": ["By Löwdin's projections, S's p orbital along the axis of Vzz holds 1.56 electrons, and the two across it 1.53 each on average. These counts move charge from anions to cations, so they compare only between sites with like neighbours, and to about 0.03 electron. In our tests an imbalance of under 0.2 electron followed the gradient poorly.", "At Hf and P, a coarser mesh of k-points may change the gradient by up to a quarter, or by 0.04 × 10²¹ V/m² where it is small.", "Where the asymmetry is near 1, Vzz's sign and axis say little."]}, "run_times": {"this_property": ["r²SCAN single point with electric field gradients, 2 runs (6 atoms): 8 s (1,920 k-points) and 15 s (3,840 k-points) on 16 vCPUs (AMD EPYC).", "r²SCAN single point (6 atoms, 800 k-points): 24 s on 4 vCPUs (AMD EPYC).", "Together these used 7.7 vCPU-minutes."]}}